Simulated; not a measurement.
{"formula": "Sr2(CN2)BrCl", "space_group": "Cm", "property": "spin–orbit splittings at the band edges", "method": {"name": "r²SCAN with spin–orbit coupling", "program": "dft", "known_error": "In our tests on 11 semiconductors with no atom heavier than tellurium, r²SCAN's split-off energies were typically 5% under the measured ones (in Carrier and Wei, arXiv:cond-mat/0403409), while its gaps are usually too narrow, and its spin splittings have had only one test against measurement (Sakano et al., arXiv:1205.3005)."}, "notes": ["The bands, and so the gap, were made self-consistent with spin–orbit coupling, with no atom moved.", "Coordinates of k are in the reciprocal axes of the conventional cell.", "The remaining notes are on the crystal's structure and ground state.", "The gap in r²SCAN is typically 20 to 30% too narrow, by our tests."], "structure": {"cell": {"a": 9.805, "b": 4.303, "c": 7.425, "beta": 97.46}, "sites": [["Sr", "2a", 0, 0, 0], ["Sr", "2a", 0.3644, 0, 0.5591], ["C", "2a", 0.6815, 0, 0.7791], ["N", "2a", 0.5669, 0, 0.8296], ["N", "2a", 0.7963, 0, 0.7292], ["Br", "2a", 0.3099, 0, 0.1336], ["Cl", "2a", 0.0507, 0, 0.4331]], "relaxed_in": "r²SCAN", "starting_structure": "a calculated one from the Open Quantum Materials Database"}, "values": {"r²SCAN_gap_without_the_coupling_eV": 4.68, "r²SCAN_gap_with_the_coupling_eV": 4.68, "valence_top_at": "near k = (1.04, 0, −0.37)", "conduction_bottom_at": "Γ", "valence_spin_splitting_meV": 1, "valence_spin_splitting_coefficient_α_eV_Å": "under 0.05", "conduction_spin_splitting_meV": 0, "conduction_spin_splitting_coefficient_α_eV_Å": "under 0.05"}, "ground_state": {"method": "r²SCAN", "program": "dft", "energy_above_hull_meV_per_atom": 6, "magnetic_order": "none"}, "notes_on_the_results": {"notes": ["Without the coupling, neither edge is a threefold level that lies clear of the other bands, so no split-off energy is given.", "Spins at the valence edge: the band's two branches lie 1.1 meV apart. The edge lies 0.113 Å⁻¹ from the zone-boundary point k = (1, 0, −0.5), where time reversal makes them meet, and under 1 meV higher than the band there. Near that point they have no splitting that is linear in k, or one with a coefficient under 0.05 eV Å. The fit gives about 0.010, which is too small to be resolved here.", "Spins at the conduction edge: the band's two branches lie within 1 meV of each other. Near Γ they have no splitting that is linear in k, or one with a coefficient under 0.05 eV Å."]}, "run_times": {"this_property": ["r²SCAN+SOC single point with band energies (7 atoms, 72 k-points, with a search for the band edges over many further k-points): 13 s on 16 vCPUs (AMD EPYC)."]}}